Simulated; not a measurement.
{"formula": "MgCdTe2", "space_group": "R3m", "property": "point defect", "of": {"defect": "In on Cd's site"}, "method": {"name": "r²SCAN+rVV10 supercell at one k-point, searched from several starting structures in PBEsol, corrected for its size, and set against HSE06's band edges", "program": "VASP 6.6.1, with our DFT code for the band edges and the permittivity, and pydefect 0.10.1 for the correction", "known_error": "Twenty donors' levels were 0.15 eV from measured ones on average, but the seven deeper than 0.1 eV were 0.4 off and the worst 1.4; formation energies were 0.5 eV off for Schottky and Frenkel pairs, nearly all in halides, and a like calculation of neutral oxygen vacancies was 0.8 eV off."}, "notes": ["Charges from +1 to −1 were calculated, in a supercell of 48 atoms whose images lie 12.1 Å apart. There, at one mean-value k-point, away from Γ, VASP relaxed ten defect structures with PBEsol, and then, with r²SCAN+rVV10, the best at each charge that the defect held. A relaxation stops, often at its first step in the second functional, once it is predicted to gain under 4 meV more in the first or 8 meV in the second, and that gain is counted. One that runs out of steps may have up to 50 meV left. The size correction (after Kumagai and Oba) uses a static permittivity of 8.6 to 8.7 by axis.", "The remaining notes are on the crystal's structure and ground state.", "The gap in r²SCAN+rVV10 is typically 20 to 30% too narrow, by our tests.", "With spin–orbit coupling a gap in r²SCAN+rVV10 is usually too narrow, so it needn't be nearer the real one than the gap without."], "caution": "Some of these results are doubtful; see the notes after them.", "structure": {"cell": {"a": 4.585, "c": 22.399}, "sites": [["Mg", "3a", 0, 0, 0], ["Cd", "3a", 0, 0, 0.4986], ["Te", "3a", 0, 0, 0.3725], ["Te", "3a", 0, 0, 0.8755]], "relaxed_in": "r²SCAN+rVV10", "starting_structure": "a calculated one from the Alexandria database"}, "values": {"host_band_gap_eV": 2.22, "stable_charges": null, "transition_levels": [{"charges": "+1/0", "above_valence_band_eV": null, "below_conduction_band_eV": null}, {"charges": "0/-1", "above_valence_band_eV": null, "below_conduction_band_eV": null}], "formation_energy_with_fermi_level_at_valence_band_top_eV": {"+1": -0.98, "0": null, "-1": 2.91}, "formation_energy_with_fermi_level_in_mid_gap_eV": null, "growth_for_these_energies": {"favours_the_defect": "most", "chemical_potentials_from_elements_at_0_K_eV": {"In": -0.01, "Cd": -0.16}, "in_equilibrium_with": ["solid MgTe from the Materials Project", "solid InTe (structure by analogy)"]}, "unpaired_electrons": {"+1": 0, "0": 1, "-1": 0}}, "ground_state": {"method": "r²SCAN+rVV10", "program": "our DFT code", "energy_above_hull_meV_per_atom": 2, "magnetic_order": "none"}, "notes_on_the_results": {"notes": ["Aligned by the mean electrostatic potential, HSE06's valence-band top lies 0.25 eV below r²SCAN+rVV10's, and its conduction-band bottom 0.13 eV above r²SCAN+rVV10's, whose gap is 1.84 eV with the supercell's settings. These values leave out spin–orbit coupling, which narrows the ground state's gap by 0.26 eV. Unless it is said below, a deep level stays put while those edges move, so its depth changes by that edge's shift.", "The charges' crossing (+1/−1) lies 1.95 eV above the valence-band top.", "At a charge of +1, it has 4 Te at 2.80 Å, where Cd had 4 Te at 2.82 Å. At a charge of −1, it has 3 Te at 3.03 to 3.08 Å, 1 Mg at 3.15 Å and 2 Cd at 3.31 Å, where Cd had 4 Te at 2.82 Å (of which 1 Te is now 4.33 Å away), and lies 2.0 Å off the site. At a charge of 0 the defect has the localised electron. 36% of its orbital is on one In, with 50% in all on four Te nearby. The In's 4 bonds to Te, of 2.80 Å, lengthen by 0.17 Å.", "These energies put the crystal 2 meV per atom above its competing phases of other formulas, which is within the functional's error, so it is taken as level with them, which narrows the chemical potentials' range or fixes them.", "The following capture's numbers are only for information, and aren't settled, since the energy of one of its two charges isn't. At a charge of 0 the defect can capture a hole from the valence-band top, which frees 1.78 eV. The atoms then move, by 5.9 amu^½ Å in mass-weighted distance, and give 0.48 eV to phonons, so the emission peaks at 1.30 eV. Of that relaxation, 0.07 eV is the correction for the cell's size, mostly for the ions' polarisation beyond it. The motion and its forces are only those within the cell. By the forces that set off that motion, the phonons' mean energy is 16 meV, and so the Huang–Rhys factor is 29. That makes the band 0.21 eV wide at half its height in the cold, and 0.38 eV at 300 K. The two states' parabolas cross 0.89 eV up, which is the classical barrier to capture without light. Any error in HSE06's gap passes into these energies.", "At a charge of 0 the electron is loosely trapped. In our tests such ones came out up to 1.1 eV deeper than in HSE06, so that charge's energy and levels aren't settled. That charge may be the lowest in mid-gap, so the energy there isn't settled.", "These numbers aren't settled, and are only for information. The charges that came out stable are +1, 0 and −1. With the Fermi level at the valence-band top, the formation energy came out at 0.79 eV at a charge of 0. A localised carrier's energy is from an orbital of the distorted cell without it, and moves with its band edge from r²SCAN to HSE06. Counted from the valence-band top, the runs put the level (+1/0) at 1.77 eV and the level (0/−1) at 2.12 eV. In mid-gap the formation energy came out at 0.12 eV.", "With the Fermi level less than 0.98 eV above the valence-band top its energy is below zero, so it would form until it had pushed the Fermi level back.", "At a charge of −1 it has moved so far that it is really an interstitial beside a vacancy. Only the nearest neighbours are listed, so longer bonds may be left out."]}, "run_times": {"this_property": ["Our DFT code, r²SCAN single point, 2 runs (4 atoms): 4 s (64 k-points) and 8 s (256 k-points) on 4 vCPUs (AMD EPYC).", "Our DFT code, r²SCAN single point with band energies, 3 runs (4 atoms): from 4 s (196 k-points, bands at 4 k-points) to 11 s (64 k-points, bands at 68 k-points) on 4 vCPUs (AMD EPYC), summing to 20 s.", "Our DFT code, HSE06 single point (4 atoms, 64 k-points): 15 s on 16 vCPUs (AMD EPYC).", "Our DFT code, r²SCAN DFPT Γ-point phonons, permittivity and Born charges with their ground state (4 atoms, 108 k-points, 500-point k-mesh for the density and further k-points of its own for the field's response): 48 s on 4 vCPUs (AMD EPYC).", "pydefect, finite-size charge corrections, 13 runs: 2 to 3 s each on 4 vCPUs, summing to 30 s.", "Its runs, timed or not, include those on the perfect crystal, and any on an element, but not those behind its hull of competing phases."]}}